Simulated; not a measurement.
{"formula": "KNaMg2Si4O10F2", "space_group": "C2/m", "property": "lattice thermal conductivity", "of": {"temperature_K": 600}, "method": {"name": "the phonons' Boltzmann equation with three-phonon, four-phonon and isotope scattering, and wave-like tunnelling between branches, on forces from r²SCAN", "program": "The DFT code, phono3py 4.13 and FourPhonon 1.3, with our own scripts for the force constants", "known_error": "In our test of r²SCAN near 300 K on 44 crystals that are bonded in three dimensions, it lay typically 13% above single crystals' measured values and 50% above polycrystals', and one in ten was off by a factor of 2."}, "notes": ["The crystal is taken as perfectly ordered, and any mixing of its elements on one kind of site, as in a solid solution, would usually lower the conductivity, and greatly if their masses differ widely.", "The conductivity is a mean over directions, for the perfect lattice as it is at 0 K, whether or not that survives to this temperature.", "The force constants were fitted to the forces in 70 randomly displaced supercells, with Born charges found by perturbation theory with r²SCAN.", "The strongest bonds set the cubic forces' share, which says little of a loosely held atom.", "The carriers' medians are weighted by the heat that each mode carries, and that of the free path needn't be the product of the other two. These medians follow whichever modes still carry the heat, so more scattering can raise them.", "The carriers' speed along a direction is only its part that way, and the figures that name no direction are of the mean.", "Branches are counted from the lowest at each wavevector.", "The phonons' mesh has 350 wavevectors, and a listed mode's share of the heat is that of all its equivalent wavevectors together. The modes nearest Γ also stand for the longer waves that the mesh misses, so their shares, and those of the lowest frequencies, depend on the mesh. The four-phonon rates are sampled at random, so the lifetime and share of a mode that is scattered mostly that way can be far off.", "Tunnelling between branches is in the conductivity, and is left out of the shares of the heat and of the medians.", "An element's sites are numbered in the order in which the structure lists them.", "Wavevectors q are in the reciprocal axes of the conventional cell.", "The remaining notes are on the crystal's structure and ground state.", "The gap in r²SCAN is typically 20 to 30% too narrow, by our tests."], "caution": "Some of these results are doubtful; see the notes after them.", "structure": {"cell": {"a": 5.291, "b": 9.079, "c": 10.238, "beta": 101.25}, "sites": [["K", "2a", 0, 0, 0], ["Na", "2d", 0, 0.5, 0.5], ["Mg", "4h", 0, 0.1659, 0.5], ["Si", "8j", 0.0816, 0.33, 0.2259], ["O", "4i", 0.447, 0, 0.8307], ["O", "8j", 0.1407, 0.3187, 0.3833], ["O", "8j", 0.1909, 0.2473, 0.8403], ["F", "4i", 0.0945, 0, 0.3913]], "relaxed_in": "r²SCAN", "starting_structure": "a calculated one from the Materials Project"}, "values": {"conductivity_W_per_m_K": 4.2, "conductivity_by_axis_W_per_m_K": {"a": 5.8, "b": 6.0, "c": 0.94}, "principal_conductivities_W_per_m_K": [0.76, 5.8, 6.0], "isotopically_pure_conductivity_W_per_m_K": 4.2, "conductivity_in_100_nm_grains_W_per_m_K": 4.0, "conductivity_by_axis_within_one_100_nm_grain_W_per_m_K": {"a": 5.5, "b": 5.7, "c": 0.86}, "frequency_below_which_heat_is_carried_in_100_nm_grains_cm-1": {"50%": 176, "90%": 483}, "percent_of_heat_by_the_lowest_three_branches_in_100_nm_grains": 17, "lattice_thermal_diffusivity_mm2_per_s": 1.4, "isochoric_heat_capacity_MJ_per_m3_K": 3.01, "heat_carriers": {"median_free_path_nm": 3.7, "median_speed_km_per_s": 3.9, "median_lifetime_ps": 0.86, "percent_of_heat_capacity_that_carries_half_the_heat": 4.4}, "heat_carriers_along_the_best_direction": {"median_speed_km_per_s": 3.4, "median_lifetime_ps": 0.85, "percent_of_heat_capacity_that_carries_half_the_heat": 2.7}, "heat_carriers_along_the_worst_direction": {"median_speed_km_per_s": 2.1, "median_lifetime_ps": 3.1, "percent_of_heat_capacity_that_carries_half_the_heat": 0.17}, "frequency_below_which_heat_is_carried_cm-1": {"50%": 161, "90%": 444}, "percent_of_heat_by_frequency_cm-1": {"0 to 100": 21, "100 to 200": 37, "200 to 300": 24, "300 to 400": 6, "400 to 500": 3, "500 to 600": 2, "600 to 700": 1, "700 to 800": 1, "over 800": 4}, "percent_of_heat_by_branch": {"1": 8, "2": 7, "3": 6, "4": 6, "5": 6, "6": 6, "7 to 60": 61}, "modes_that_carry_the_most_heat": [{"branch": 2, "at": "q = (1/7, 0, 0)", "equivalent_wavevectors": 2, "frequency_cm-1": 46, "speed_km_per_s": 4.9, "lifetime_ps": 14, "percent_of_heat": 2.4}, {"branch": 3, "at": "q = (0, 1/5, 1/5)", "equivalent_wavevectors": 4, "frequency_cm-1": 67, "speed_km_per_s": 7.6, "lifetime_ps": 2.5, "percent_of_heat": 1.4}, {"branch": 3, "at": "q = (0, 1/5, 0)", "equivalent_wavevectors": 2, "frequency_cm-1": 65, "speed_km_per_s": 7.8, "lifetime_ps": 3.9, "percent_of_heat": 1.3}, {"branch": 3, "at": "q = (0, 0, 1/5)", "equivalent_wavevectors": 2, "frequency_cm-1": 31, "speed_km_per_s": 4.3, "lifetime_ps": 12, "percent_of_heat": 1.1}, {"branch": 1, "at": "q = (1/7, 1/5, 0)", "equivalent_wavevectors": 4, "frequency_cm-1": 40, "speed_km_per_s": 4.3, "lifetime_ps": 4.8, "percent_of_heat": 1.0}, {"branch": 1, "at": "q = (1/7, 1/5, −1/5)", "equivalent_wavevectors": 4, "frequency_cm-1": 43, "speed_km_per_s": 3.9, "lifetime_ps": 5.3, "percent_of_heat": 0.8}, {"branch": 1, "at": "q = (1/7, 0, 0)", "equivalent_wavevectors": 2, "frequency_cm-1": 29, "speed_km_per_s": 4.3, "lifetime_ps": 6.0, "percent_of_heat": 0.8}, {"branch": 2, "at": "q = (1/7, 0, 1/5)", "equivalent_wavevectors": 2, "frequency_cm-1": 46, "speed_km_per_s": 4.8, "lifetime_ps": 6.2, "percent_of_heat": 0.7}], "heat_capacity_weighted_anharmonic_linewidth_percent_of_frequency": 4.0, "that_linewidth_without_four_phonon_scattering_percent": 2.3, "cubic_forces_at_classical_thermal_displacements_percent_of_harmonic": 20, "four_phonon_percent_of_heat_carrying_phonons_scattering": 25, "tunnelling_percent_of_conductivity": 25}, "ground_state": {"method": "r²SCAN", "program": "dft", "energy_above_hull_meV_per_atom": 0, "magnetic_order": "none"}, "notes_on_the_results": {"notes": ["The direction of the lowest principal value lies along the normal to a and b.", "The conductivity would be 39% higher without four-phonon scattering, and 4% lower in the relaxation-time approximation.", "Our own correction for the longest sound waves, which phono3py's mesh samples poorly, gives 4% of the conductivity.", "The grains' walls are taken to scatter every phonon. The conductivity in grains includes 1.1 W/(m K) of tunnelling, which was calculated again with the walls' scattering added to the modes' widths. The values by axis within one grain include tunnelling.", "Tunnelling isn't calculated again for the mean values without four-phonon scattering and with one isotope of each element, but is held at 1.1 W/(m K).", "By the fitted force constants, the lowest optical mode at Γ is 77 cm⁻¹, moving the atoms mostly along a, with 87% of its kinetic energy on K; and the lowest mode of the waves that double the cell, at q = (0, 0, 1/2), is 12 cm⁻¹, moving the atoms mostly along b, with 42% of its kinetic energy on O (18% on O3 and 16% on O2), 29% on Si and 13% on Mg. Under 40 cm⁻¹ the fit can be off by tens of cm⁻¹, and can hide a weak instability. A mode can be low because its atoms are heavy, so these shares needn't show which atom is held most loosely.", "In its harmonic spectrum, by frozen waves, a mode at Γ or on the zone's boundary is too soft, beside the calculation's noise, to be sure of its frequency or that it's real."]}, "run_times": {"this_property": ["Drawing of randomly displaced supercells: 2 s on 4 vCPUs (AMD EPYC).", "r²SCAN single point, 66 runs: from 7 s (60 atoms, 2×2×2 k-mesh) to 22 s (100 atoms, 2×2×2 k-mesh) on 16 vCPUs (AMD EPYC), summing to 12 min.", "r²SCAN single point, 8 runs (60 atoms, 6 k-points): 15 to 19 s each on 4 vCPUs (AMD EPYC), summing to 2.2 min.", "r²SCAN DFPT permittivity and Born charges with their ground state (20 atoms, 45 k-points, further k-points of its own for the field's response): 14 s on 16 vCPUs (AMD EPYC).", "phono3py and FourPhonon, phonon Boltzmann transport with three-phonon scattering and randomly sampled four-phonon processes, after a fit of force constants to given forces (20 atoms, 350 three-phonon q-points): 6.0 min on 16 vCPUs (AMD EPYC).", "Together these used 5.1 vCPU-hours."]}}